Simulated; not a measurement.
{"formula": "K3LaCe2S6", "space_group": "C2/m", "property": "refractive index and optical absorption", "method": {"name": "r²SCAN+rVV10 by independent particles, moved to HSE06's gap, without excitons, local fields, phonons or spin–orbit coupling", "program": "dft", "known_error": "We have no test on magnets, and in our tests on 54 other crystals with direct gaps over 1.2 eV, it missed the refractive index measured below the gap by 3% on average."}, "notes": ["Spin–orbit coupling, which is left out, splits a partly filled f shell, and may change the gap and this spectrum markedly.", "The onsets share the error of HSE06's gap. We have no test on such magnets, and in our tests on 44 magnetic insulators of 3d metals HSE06 missed the measured gap by 0.7 eV on average.", "Coordinates of k are in the reciprocal axes of the conventional cell.", "The remaining notes are on the crystal's structure and ground state.", "r²SCAN leaves the 4f electron of trivalent Ce at the Fermi level, which can make an insulator a metal. A partly filled 4f shell has several states in r²SCAN, and a calculation can end in one that is up to 0.1 eV per atom above the lowest.", "r²SCAN+rVV10 can choose the wrong magnetic order, or give one to a crystal that really has none."], "caution": "Some of these results are doubtful; see the notes after them.", "values": {"refractive_index_at_long_wavelengths": 2.0, "electronic_permittivity": 4.0, "refractive_index_at_589_nm": 2.06, "refractive_index_at_589_nm_by_polarisation": {"perpendicular to the ab plane": 1.98, "along b": 2.1, "along a": 2.1}, "birefringence_at_long_wavelengths": 0.103, "birefringence_at_589_nm": 0.12, "abbe_number": 23, "onset_of_direct_absorption_at_1_per_μm_eV": 3.03, "onset_above_band_gap_eV": 0.05, "onset_of_direct_absorption_at_10_per_μm_eV": 5.41, "direct_absorption_at_589_nm_per_μm": 0, "efficiency_of_an_ideal_solar_cell_0.5_μm_thick_by_direct_absorption_percent": 3.7}, "structure": {"cell": {"a": 7.338, "b": 12.71, "c": 7.654, "beta": 108.64}, "sites": [["K", "2a", 0, 0, 0], ["K", "4g", 0, 0.3334, 0], ["La", "2d", 0, 0.5, 0.5], ["Ce", "4h", 0, 0.1667, 0.5], ["S", "4i", 0.2341, 0, 0.711], ["S", "8j", 0.2384, 0.3319, 0.7108]], "relaxed_in": "r²SCAN+rVV10", "starting_structure": "a calculated one from the Alexandria database"}, "ground_state": {"method": "r²SCAN+rVV10", "program": "dft", "energy_above_hull_meV_per_atom": 0, "magnetic_order": "ferromagnetic", "kind_of_order_is_decided_in_this_method": false}, "notes_on_the_results": {"notes": ["Every transition is moved up by 2.14 eV, which makes the least direct gap 3.00 eV, as in HSE06. The band gap in HSE06 is 2.98 eV, and without phonons nothing is absorbed between the two.", "The transition across r²SCAN+rVV10's least direct gap, at the zone-boundary point k = (0, 1, 0), is weak: its Kane energy 2|p|²/m is 0.03 eV, as a mean over polarisations. The first transition at that point whose mean Kane energy is 1 eV or more lies 2.35 eV higher.", "The polarisations' onsets lie close together: their spread, from where one reaches 1 per μm to where all do, is 0.04 eV.", "Up to 10 eV, the mean ε₂, smoothed by 0.1 eV, has peaks of 0.33 at 3.2 eV, 5.4 at 6.2 eV and 7.4 at 8.9 eV.", "Sunlight (AM1.5G) offers 2.0 mA/cm² above the band gap of 2.98 eV, of which a film 500 nm thick on a mirror, with no reflection at its front, absorbs 1.5. With only the radiative loss of a perfect absorber with that gap, a film's efficiency would be 3.7%. That is as uncertain as the absorption near the edge.", "The shift exceeds the gap that it corrects, so the strength of the absorption near the edge is uncertain. Where that absorption is strong, the index is uncertain too, even at long wavelengths. In a magnet one shift for all transitions is crude, and those within an ion's own shell, which colour many such crystals, are missing. r²SCAN+rVV10 misplaces the f levels of La and Ce, so the transitions from or to them are unreliable.", "The remaining notes are on the crystal's structure and ground state.", "The magnetic order is undecided, since the lowest states are too close to rank with confidence.", "The gap depends on the order: in r²SCAN+rVV10 and on the same k-points, another state, with opposed spins and no net moment, has a gap that is 0.11 eV wider.", "Beside the open 4f shell of trivalent Ce, the gap in r²SCAN+rVV10 usually opens at the 4f levels, and one of this size was typically a third of HSE06's in our tests."]}, "run_times": {"this_property": ["HSE06 single point with band energies (12 atoms, 3×3×3 k-mesh, bands at 6 k-points, spin-polarised): 5.0 min on 16 vCPUs (Intel Xeon).", "r²SCAN+rVV10 single point with independent-particle optics, 2 runs (12 atoms, 5×5×5 k-mesh, spin-polarised): 64 s (1 k-point for the optics, 55 empty bands) and 7.3 min (97 empty bands, k·p interpolation between the k-points) on 16 vCPUs (Intel Xeon).", "Together these used 3.6 vCPU-hours."]}}